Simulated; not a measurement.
{"material": "amorphous Ti₉₀Ge₁₀ oxide", "family": "optical oxide films and glasses", "design": {"base": "Ti", "second": "Ge", "second_percent": 10, "third": null, "third_percent": 0, "fourth": null, "fourth_percent": 0}, "nominal_atomic_percent": {"Ge": 3.33, "O": 66.67, "Ti": 30.0}, "method": "One cell of this glass, which learned potentials quenched from the melt and DFT then relaxed. One cell's values scatter about the glass's. Springs kept the hot anions from pairing. So fast a quench leaves more disorder than a real glass has, and the composition may really crystallise or unmix. VASP then calculated the cells in r²SCAN+rVV10 at one k-point, without spin. A learned potential proposes how the ions follow a strain or a field, and directions in which it slides are pinned. That can leave one cell's modulus a fifth too high. The moduli are Voigt's averages, an upper bound. Neighbours are counted within 1.32 times the cation's usual distance to its three nearest anions, and their means are over the cations. The mean bond length averages each kind of bond's median. The formation energy is from the elements' crystals and molecules, with no correction. The electrons' responses are plain r²SCAN's. The spectrum is of independent electrons on a finer mesh, with the empty bands raised by HSE06's shift. Tauc's line is fitted where α is 30,000 to 200,000 per cm, and no gap is given where it ends well below the cells' lowest transitions. The index is at 633 nm, from ε∞ in a finite field, with that spectrum's dispersion.", "check_against_measurements": {"summary": "Against measurements on dense films and bulk glasses of oxides and oxynitrides, this method's mean error, and its root-mean-square error in a change, were: density 1% low and 5% (45 cases); Young's modulus 18% low and 21% (29 cases); index 1% high and 3% (34 cases); dielectric constant κ 3% low and 37% (76 cases); Tauc gap 13% low and 23% (31 cases, and 1 with no value). Over amorphous materials of all sorts, they were 1% high and 2% for 50 bond lengths, and 1% high and 13% for 53 coordination numbers. No formation energy or thermal conductivity was compared.", "properties": {"density": {"bar": "met", "least_change_taken_as_resolved": "12%"}, "Young's modulus": {"bar": "missed, with an error in a change of 21% (23% among films), against a bar of 11% and 64% for predicting no change", "least_change_taken_as_resolved": "26%"}, "refractive index": {"bar": "missed, with an error in a change of 4.1% among films, against a bar of 3.5% and 19% for predicting no change", "least_change_taken_as_resolved": "7%"}, "dielectric constant κ": {"bar": "missed, with an error in a change of 37% (45% among films), against a bar of 15% and 90% for predicting no change", "least_change_taken_as_resolved": "57%"}, "Tauc gap": {"bar": "missed, with an error in a change of 23%, against a bar of 9% and 39% for predicting no change", "least_change_taken_as_resolved": "26%"}, "mean bond length": {"bar": "missed, with an error in a change of 2.7% among films, against a bar of 2% and 22% for predicting no change", "least_change_taken_as_resolved": "4%"}, "mean coordination number": {"bar": "missed, with an error in a change of 13% (15% among films), against a bar of 10% and 69% for predicting no change", "least_change_taken_as_resolved": "17%"}}}, "atoms_in_the_cell": {"Ge": 4, "O": 68, "Ti": 30}, "density_g_per_cm3": 4.059, "youngs_modulus_gpa": 117.005, "mean_coordination": 5.471, "mean_bond_length_angstrom": 1.913, "formation_energy_ev_per_atom": -3.102, "static_dielectric_constant": 28.481, "refractive_index": 2.373, "tauc_gap_ev": 3.952, "bulk_modulus_gpa": 94.04, "shear_modulus_gpa": 45.258, "electronic_dielectric_constant": 5.297, "hse06_gap_between_levels_at_gamma_ev": 3.976, "failures": [], "structure_from_the_learned_potential": {"cubic_cell_side_angstrom": 10.451, "positions_angstrom": {"Ge": [[7.72, 3.921, 2.459], [2.401, 9.067, 2.257], [8.234, 8.759, 0.846], [9.333, 0.408, 8.659]], "O": [[7.849, 9.678, 4.488], [5.977, 0.891, 3.371], [7.36, 10.215, 1.361], [9.97, 3.985, 8.735], [0.736, 3.816, 0.804], [7.735, 7.814, 9.938], [5.92, 5.575, 5.566], [9.838, 7.798, 5.609], [0.632, 6.962, 0.457], [2.898, 1.793, 1.11], [1.009, 6.547, 4.004], [6.694, 4.906, 1.469], [1.626, 3.777, 6.447], [8.577, 5.893, 7.333], [3.412, 4.651, 4.75], [7.632, 0.625, 9.219], [7.493, 3.617, 7.007], [9.433, 3.982, 5.451], [8.565, 6.081, 4.46], [5.371, 10.308, 7.452], [9.558, 10.326, 2.534], [4.305, 3.555, 10.43], [2.521, 7.974, 9.002], [0.596, 10.242, 8.43], [3.615, 7.376, 4.519], [7.844, 2.245, 1.873], [5.829, 7.732, 1.274], [1.738, 6.783, 6.496], [7.124, 3.259, 9.733], [4.643, 5.873, 10.296], [8.801, 5.433, 10.314], [10.272, 7.628, 8.46], [6.967, 1.234, 6.132], [7.133, 3.829, 4.149], [1.622, 5.352, 9.01], [1.19, 1.629, 5.209], [3.342, 0.131, 9.145], [5.197, 8.589, 9.344], [2.972, 7.416, 2.071], [2.887, 4.715, 1.932], [5.315, 9.26, 5.342], [4.841, 2.861, 5.434], [8.987, 1.52, 4.366], [2.114, 2.379, 8.938], [2.472, 9.327, 6.58], [1.302, 3.987, 3.7], [6.501, 5.642, 8.728], [0.769, 1.57, 2.504], [1.564, 9.683, 0.841], [8.58, 7.854, 2.317], [4.972, 2.469, 8.374], [3.212, 1.42, 6.528], [8.512, 9.589, 7.493], [3.134, 1.997, 3.56], [9.683, 9.396, 0.033], [7.185, 7.844, 6.276], [1.418, 9.327, 3.677], [4.744, 5.818, 2.989], [3.845, 4.872, 7.799], [9.361, 4.514, 2.586], [5.31, 1.275, 0.565], [0.281, 9.937, 5.675], [4.022, 9.749, 2.474], [6.305, 7.586, 3.822], [5.077, 3.25, 2.601], [9.622, 1.644, 7.321], [4.316, 7.417, 7.228], [9.834, 1.416, 10.203]], "Ti": [[1.828, 3.115, 2.038], [6.848, 9.754, 6.238], [10.223, 4.974, 4.098], [2.78, 6.441, 7.878], [7.068, 1.583, 0.154], [4.478, 1.382, 2.433], [0.152, 5.263, 10.311], [8.149, 4.551, 8.878], [4.805, 4.759, 1.38], [0.1, 0.487, 1.089], [3.627, 1.808, 9.852], [7.742, 5.126, 5.875], [1.229, 8.147, 5.339], [2.752, 2.818, 5.241], [1.487, 0.36, 6.814], [8.087, 7.832, 4.04], [8.536, 2.341, 6.075], [5.095, 1.597, 6.833], [8.968, 7.765, 7.216], [5.245, 4.267, 4.309], [7.727, 0.587, 3.11], [5.098, 4.387, 8.945], [0.817, 8.345, 9.778], [6.017, 7.155, 9.922], [2.702, 5.812, 3.472], [1.251, 3.725, 8.155], [3.948, 9.191, 8.215], [5.147, 7.474, 5.577], [0.169, 0.572, 4.1], [4.845, 7.853, 2.683]]}}, "structure_relaxed_by_dft": {"cubic_cell_side_angstrom": 10.481, "positions_angstrom": {"Ge": [[7.75, 3.929, 2.482], [2.411, 9.088, 2.261], [8.272, 8.783, 0.851], [9.338, 0.402, 8.671]], "O": [[7.876, 9.695, 4.48], [5.993, 0.895, 3.374], [7.386, 10.24, 1.37], [9.999, 3.991, 8.756], [0.758, 3.851, 0.821], [7.749, 7.841, 9.974], [5.931, 5.593, 5.571], [9.878, 7.789, 5.654], [0.658, 6.984, 0.454], [2.923, 1.813, 1.118], [1.03, 6.551, 4.024], [6.721, 4.908, 1.475], [1.647, 3.789, 6.473], [8.569, 5.913, 7.356], [3.419, 4.648, 4.748], [7.627, 0.6, 9.249], [7.5, 3.634, 7.026], [9.454, 3.986, 5.471], [8.59, 6.092, 4.486], [5.373, 10.33, 7.446], [9.596, 10.363, 2.534], [4.349, 3.576, 10.466], [2.52, 8.019, 9.003], [0.59, 10.296, 8.433], [3.651, 7.377, 4.537], [7.868, 2.247, 1.897], [5.854, 7.742, 1.293], [1.762, 6.818, 6.513], [7.18, 3.25, 9.763], [4.647, 5.9, 10.33], [8.846, 5.451, 10.343], [10.294, 7.65, 8.489], [6.97, 1.234, 6.136], [7.151, 3.837, 4.177], [1.623, 5.383, 9.015], [1.193, 1.616, 5.21], [3.371, 0.153, 9.177], [5.192, 8.6, 9.388], [2.996, 7.432, 2.096], [2.917, 4.711, 1.966], [5.346, 9.279, 5.325], [4.849, 2.869, 5.463], [9.006, 1.514, 4.378], [2.153, 2.45, 9.006], [2.462, 9.349, 6.566], [1.286, 3.976, 3.722], [6.521, 5.647, 8.79], [0.776, 1.562, 2.495], [1.567, 9.704, 0.843], [8.616, 7.883, 2.33], [4.983, 2.476, 8.396], [3.198, 1.427, 6.559], [8.523, 9.607, 7.5], [3.142, 2.035, 3.561], [9.718, 9.421, 0.022], [7.211, 7.87, 6.26], [1.426, 9.341, 3.689], [4.773, 5.832, 3.002], [3.879, 4.917, 7.825], [9.396, 4.523, 2.608], [5.343, 1.302, 0.587], [0.249, 9.963, 5.676], [4.035, 9.781, 2.481], [6.335, 7.595, 3.819], [5.098, 3.271, 2.619], [9.59, 1.647, 7.332], [4.335, 7.476, 7.238], [9.805, 1.414, 10.244]], "Ti": [[1.837, 3.121, 2.077], [6.871, 9.785, 6.219], [10.252, 4.981, 4.134], [2.805, 6.481, 7.893], [7.107, 1.581, 0.153], [4.497, 1.407, 2.432], [0.17, 5.283, 10.346], [8.186, 4.558, 8.915], [4.829, 4.796, 1.387], [0.105, 0.497, 1.082], [3.653, 1.827, 9.893], [7.749, 5.139, 5.893], [1.219, 8.17, 5.351], [2.734, 2.822, 5.255], [1.476, 0.342, 6.804], [8.112, 7.84, 4.058], [8.525, 2.349, 6.079], [5.077, 1.602, 6.849], [8.986, 7.783, 7.248], [5.248, 4.269, 4.319], [7.741, 0.59, 3.106], [5.115, 4.402, 8.975], [0.822, 8.367, 9.803], [6.031, 7.172, 9.97], [2.721, 5.835, 3.485], [1.253, 3.751, 8.181], [3.972, 9.235, 8.245], [5.175, 7.484, 5.589], [0.15, 0.563, 4.099], [4.868, 7.888, 2.703]]}}, "run_times": ["melt and quench on the learned potential PET-MAD-S 1.6 (with VASP's single points, to correct its pressure), 6 runs (99 to 102 atoms): 7,593 to 8,027 s each on 4 vCPUs (AMD EPYC).", "r²SCAN+rVV10 relaxation in VASP, 6 runs (99 to 102 atoms): 812 to 11,919 s each on 16 vCPUs (AMD EPYC, Intel Xeon).", "r²SCAN response to a field in VASP, 4 runs (99 to 102 atoms): 1,105 to 1,936 s each on 16 vCPUs (AMD EPYC, Intel Xeon).", "r²SCAN+rVV10 force constants in VASP, 4 runs (99 to 102 atoms): 1,087 to 3,791 s each on 16 vCPUs (AMD EPYC, Intel Xeon).", "r²SCAN+rVV10 elastic constants in VASP, 6 runs (99 to 102 atoms): 2,260 to 7,213 s each on 16 vCPUs (AMD EPYC).", "HSE06 levels in VASP, 4 runs (99 to 102 atoms): 214 to 379 s each on 16 vCPUs (AMD EPYC).", "r²SCAN optical spectrum in VASP, 4 runs (99 to 102 atoms): 500 to 949 s each on 16 vCPUs (AMD EPYC)."]}